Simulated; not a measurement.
{"formula": "Sc5ZrAl2", "space_group": "Pbam", "property": "Bader charges", "method": {"name": "r²SCAN, with Bader's analysis of the density", "program": "our DFT code", "known_error": "In our tests on over 100 crystals, our DFT code's and VASP's mean charges of an element differed by 0.01 e in the median, and by about 0.3 e at most, in perchlorates, where our DFT code's match a calculation with all the electrons."}, "notes": ["A Bader charge is not an oxidation state: in a salt it's usually smaller, and in an alloy it also counts how the atoms share the space.", "Our own script averages the atoms' charges, and gives any maximum of the density on a bond between two like atoms of a non-metal or metalloid to those atoms.", "Electrons between the atoms, as in an electride, count as an atom's unless the density has a maximum there."], "caution": "The crystal's structure or ground state is in some doubt; see the notes after the results.", "values": {"mean_charges_e": {"Sc": 1.0, "Zr": -0.78, "Al": -2.11}, "mean_basin_volumes_Å3": {"Sc": 15.2, "Zr": 29.4, "Al": 33.8}}, "structure": {"cell": {"a": 6.265, "b": 12.537, "c": 4.399}, "sites": [["Sc", "2a", 0, 0, 0], ["Sc", "4g", 0.0055, 0.251, 0], ["Sc", "4h", 0.2462, 0.3792, 0.5], ["Zr", "2c", 0, 0.5, 0], ["Al", "4h", 0.2473, 0.6251, 0.5]], "relaxed_in": "r²SCAN", "starting_structure": "a calculated one from the Alexandria database"}, "ground_state": {"method": "r²SCAN", "program": "our DFT code", "energy_above_hull_meV_per_atom": 42, "magnetic_order": "antiferromagnetic", "kind_of_order_is_decided_in_this_method": false}, "notes_on_the_results": {"notes": ["The remaining notes are on the crystal's structure and ground state.", "The magnetic order is undecided, since the lowest states are too close to rank with confidence. DFT often gives a metal weak moments that the real one lacks, so this one's may not be real."]}, "run_times": {"this_property": ["Our DFT code, r²SCAN single point with Bader charges, 2 runs (32 atoms, 120 k-points, spin-polarised): 2.6 to 3.2 min each on 16 vCPUs (AMD EPYC)."]}}